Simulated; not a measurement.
{"formula": "CdS", "space_group": "P6_3mc", "property": "relaxed structure and formation energy", "method": {"name": "r²SCAN+rVV10", "program": "dft", "known_error": "On compounds with a large volume per atom in our tests, it missed measured formation enthalpies by 0.06 eV per atom and volumes by 1.7% on average. Its competing phases and elements may have used one too. Put on one zero, their energies agreed within 0.13 meV per atom in nine of ten, but about one magnetic run in fifty ended in another state."}, "notes": ["A learned potential took the relaxation's first steps, and DFT finished it. No distortion of lower symmetry was looked for, except any that an order of spins or orbitals brings, so the crystal may be unstable against one.", "The hull is built from a list of measured and predicted phases of these elements, in the same method. Most of those were relaxed by a learned potential and then loosely by DFT, which in a few left the potential's cell as it was.", "The formation energy is relative to hcp Cd and orthorhombic S₈.", "The gap in r²SCAN+rVV10 is typically 20 to 30% too narrow, by our tests."], "structure": {"cell": {"a": 4.145, "c": 6.733}, "sites": [["Cd", "2b", "1/3", "2/3", 0], ["S", "2b", "1/3", "2/3", 0.377]], "relaxed_in": "r²SCAN+rVV10", "before_relaxation": {"source": "a measured one from the Crystallography Open Database", "space_group": "P6_3mc", "cell": {"a": 4.15, "c": 6.737}, "sites": [["Cd", "2b", "1/3", "2/3", 0], ["S", "2b", "1/3", "2/3", 0.375]]}}, "values": {"formation_energy_eV_per_atom": -0.786, "energy_above_hull_meV_per_atom": 0, "cohesive_energy_eV_per_atom": 2.99, "band_gap_eV": 1.61, "gap_is_direct": true, "least_direct_gap_eV": 1.61, "density_g_per_cm3": 4.79, "volume_Å3_per_atom": 25.04, "magnetic_order": "none", "dimensions_of_bonding": 3, "is_polar": true, "nearest_neighbours_Å": {"Cd–S": 2.53}, "neighbours": {"Cd": "4 S (3 at 2.53 and 1 at 2.54 Å) [CdS₄ tetrahedron]", "S": "4 Cd (3 at 2.53 and 1 at 2.54 Å)"}, "lowest_mixture_of_other_formulas": [{"formula": "CdS2", "space_group": "Pa-3", "share_of_atoms": 0.5, "formation_energy_eV_per_atom": -0.504, "structure_is_from": "the Materials Project"}, {"formula": "Cd2S", "space_group": "P3m1", "share_of_atoms": 0.5, "formation_energy_eV_per_atom": -0.277, "structure_is_from": "the Materials Project"}], "energy_above_that_mixture_meV_per_atom": -395}, "measured": ["Measured at an unlisted temperature: a = 4.150 Å and c = 6.737 Å (Ulrich and Zachariasen, Zeitschrift für Kristallographie, 1925; COD 1011054). Cells that old were often given in kX units, and so may be 0.2% too short. The relaxed volume is 0.3% smaller. In the measured cell, the relaxed fractional coordinates put every atom within 0.01 Å of its measured place.", "The measured enthalpy of formation is −0.771 ± 0.021 eV per atom, at 298 K, by oxide melt solution calorimetry, taken here to be of the form with space group P6_3mc (Deore and Navrotsky, American Mineralogist, 2006).", "The measured band gap is 2.58 eV, at 1.3 K, taken here to be of the form with space group P6_3mc (quoted by Meyer, thesis, 2003).", "The measured binding energy of the exciton is 0.0268 eV, for the A exciton, by exciton reflectance, on a single crystal (quoted by Plekhanov and Plekhanov, arXiv:0807.2152, 2008).", "The measured electron mass is 0.21 mₑ, along c (quoted by Ekuma et al., arXiv:1011.2793, 2010).", "The measured electron mass is 0.21 mₑ, in the basal plane (quoted by Ekuma et al., arXiv:1011.2793, 2010).", "The measured bulk modulus is 62 GPa (quoted by Tan et al., Acta Physica Polonica A, 2011).", "The measured isotropic Poisson's ratio is 0.364, from the elastic constants, on a single crystal (quoted by Toher et al., arXiv:1611.05714, 2016).", "The measured melting point is 1748 K (quoted by Adachi, Properties of Semiconductor Alloys, 2009).", "The measured linear thermal expansion is 2.77 × 10⁻⁶/K, along c, at 300 K (quoted by Adachi, Properties of Semiconductor Alloys, 2009).", "The measured linear thermal expansion is 4.3 × 10⁻⁶/K, in the basal plane, at 300 K (quoted by Adachi, Properties of Semiconductor Alloys, 2009).", "The measured static permittivity is 8.73, along c (quoted by Planelles et al., arXiv:1611.00973, 2016).", "The measured static permittivity is 8.28, in the basal plane (quoted by Planelles et al., arXiv:1611.00973, 2016).", "The measured electronic permittivity is 5.25 (quoted by Riemelmoser et al., Nature Communications, 2026).", "The measured refractive index is 2.321, for light of 1,400 nm polarised along c, at room temperature (quoted by Durvasula and Murarka, GACIAC HB-84-01, 1984).", "The measured refractive index is 2.304, for light of 1,400 nm polarised in the basal plane, at room temperature (quoted by Durvasula and Murarka, GACIAC HB-84-01, 1984).", "The measured piezoelectric coefficient d₃₃ is 10.32 pC/N, on a bulk sample (quoted by Li et al., Nanomaterials, 2018).", "The measured electron affinity is 4.8 ± 0.3 eV, by photoemission, on a single crystal cleaved in high vacuum (Kindig and Spicer, Physical Review, 1965).", "The measured elastic constants are C₁₁ = 86.5 GPa, C₁₂ = 54 GPa, C₁₃ = 47.3 GPa, C₃₃ = 94.4 GPa and C₄₄ = 15 GPa (quoted by Planelles et al., arXiv:1611.00973, 2016).", "A measured enthalpy of formation is usually for about 298 K, and from the elements in their standard states. It includes zero-point motion and the heat that the compound and its elements take up from 0 K, which a calculated formation energy leaves out.", "A measured gap includes the effects of vibrations and of spin–orbit coupling, which usually narrow it, and an optical one is lower again by the exciton's binding. Where the gap is indirect, a value that isn't said to be direct or indirect may be the lowest direct gap.", "Measured: band gap 2.4 eV (greenockite).", "Measured: band gap 2.41 eV (wurtzite, 300 K).", "Measured: band gap 2.5 eV (wurtzite).", "Measured: band gap 2.42 eV.", "Measured: band gap 2.53 eV (298 K).", "Measured: cohesive energy 2.84 eV per atom (heats of formation).", "Measured: cohesive energy 132 kcal/mol.", "Measured: cohesive energy 2.85 eV per atom (Born-Haber cycle).", "Measured: density 4.8 g/cm³ (greenockite, specific gravity of mineral).", "Measured: density 4.82 g/cm³ (greenockite, hexagonal).", "Measured: formation enthalpy -149.6 kJ/mol (greenockite, 298.15 K).", "Measured: formation enthalpy -144 kJ/mol, or -0.746 eV/atom (298 K).", "Measured: formation enthalpy -162 kJ/mol (α (hexagonal), 298 K).", "Measured: volume 25.12 Å³/atom (diffraction)."], "notes_on_the_results": {"notes": ["Through its 4 S, Cd shares corners with 12 Cd (Cd–S–Cd 109 to 110°).", "Another structure of this formula, a measured one (COD 1011251) in space group F-43m, lies 3 meV per atom above the crystal, which counts as a tie, and has nearly the same volume.", "The relaxed crystal is itself among the listed phases, one from the Materials Project, and the Materials Project or the COD lists a sample in its space group.", "No moments survive from a start with parallel spins.", "The band gap is direct, at Γ."]}, "run_times": {"relaxation_and_ground_state": ["r²SCAN+rVV10 single point, 2 runs (4 atoms): 6 s (144 k-points, spin-polarised) and 7 s (486 k-points) on 4 vCPUs (AMD EPYC).", "r²SCAN+rVV10 relaxation (4 atoms, 144 k-points, 5 steps): 4 s on 4 vCPUs (AMD EPYC 9R45).", "r²SCAN+rVV10 single point with band energies, 2 runs (4 atoms, 144 k-points): 6 s (bands at 3 k-points) and 7 s (bands at 64 k-points) on 4 vCPUs (AMD EPYC).", "Together these used 2.0 vCPU-minutes."]}}